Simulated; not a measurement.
{"formula": "Hg3BeS4", "space_group": "I-42m", "property": "lattice thermal conductivity", "of": {"temperature_K": 600}, "method": {"name": "the phonons' Boltzmann equation with three-phonon, four-phonon and isotope scattering, and wave-like tunnelling between branches, on forces from r²SCAN", "program": "The DFT code, phono3py 4.13 and FourPhonon 1.3, with our own scripts for the force constants", "known_error": "In our tests near 300 K, some in PBEsol, crystals that were too anharmonic for this method or had imaginary modes came out at 0.3 to 4 times the measured value."}, "notes": ["Hg and Be are ordered here on sites with like surroundings, over which a real sample may mix them at random. The conductivity is the ordered model's. Scattering by disorder is left out, so the disordered alloy's may be several times lower, above all where it mixes unlike masses.", "An element's sites are numbered in the order in which the structure lists them.", "Wavevectors q are in the reciprocal axes of the conventional cell.", "The values leave out spin–orbit coupling."], "caution": "Some of these results are doubtful; see the notes after them.", "structure": {"cell": {"a": 5.661, "c": 11.19}, "sites": [["Hg", "2a", 0, 0, 0], ["Hg", "4d", 0, 0.5, 0.25], ["Be", "2b", 0, 0, 0.5], ["S", "8i", 0.2164, 0.2164, 0.39]], "relaxed_in": "r²SCAN", "starting_structure": "a calculated one from the Open Quantum Materials Database"}, "values": {"conductivity_W_per_m_K": null}, "ground_state": {"method": "r²SCAN", "program": "dft", "energy_above_hull_meV_per_atom": 50, "magnetic_order": "none"}, "notes_on_the_results": {"notes": ["The conductivity isn't settled, since in displacements as large as thermal motion's at 600 K the cubic forces are 34.5% of the harmonic ones, and we trust force constants of the lattice at rest only up to 30%. The fitted force constants give no imaginary phonon.", "Its phonons' widths are on average 19.0% of their frequencies, counting none as over 100%, where we trust this perturbation theory only up to 8%. Without four-phonon scattering, whose calculated rates are unsure once they are so high, the mean width would be 11.6%. The solution itself came to 0.39 W/(m K), as a mean over directions. That and the figures below may be far off, and count as no values. In our tests, crystals that were too anharmonic mostly came out at 0.4 to 0.9 times their measured conductivities, but CuI at 4 times. The force constants were fitted to the forces in 140 randomly displaced supercells, with Born charges found by perturbation theory with r²SCAN.", "By direction, the solution came to 0.41 W/(m K) in the plane of a and b, and 0.35 along c.", "The heat capacity is 1.79 MJ/(m³ K). In displacements as large as classical thermal motion's, the cubic forces are 35% of the harmonic ones. The strongest bonds set that figure, which says little of a loosely held atom. Over all the modes, most of which carry little heat, the phonons' widths are on average 19.0% of their frequencies, and would be 11.6% without four-phonon scattering. Four-phonon collisions make 49% of the scattering of those that carry the heat.", "Half of the heat is carried by phonons below 32 cm⁻¹, and nine tenths below 228, in a spectrum that reaches 511 and whose widest gap runs from 326 to 475. Half is carried by free paths of over 2.3 nm, in modes that hold 0.99% of the heat capacity. Half is carried by phonons that are faster than 1.3 km/s, and half by those that live longer than 1.6 ps. These medians follow whichever modes still carry the heat, so more scattering can raise them.", "By frequency, in steps of 50 cm⁻¹ from zero, the shares of the heat are 61, 20, 0, 7, 5 and 5%, with 2% above 300. By branch, counted from the lowest at each wavevector, the first 6 carry 21, 17, 10, 2, 1 and 11%, and the other 18 together 37%.", "These are the 8 modes with the largest shares of the heat on this mesh of 1,210 wavevectors, each with its number of equivalent wavevectors, its frequency, speed and lifetime, and their joint share: branch 1 at q = (1/11, 0, 0), ×4, 9 cm⁻¹, 1.5 km/s, 28 ps, 6.0%; branch 2 at q = (1/11, 0, 0), ×4, 10 cm⁻¹, 1.8 km/s, 14 ps, 4.2%; branch 3 at q = (1/11, 0, 0), ×4, 19 cm⁻¹, 3.3 km/s, 3.9 ps, 3.9%; branch 3 at q = (0, 0, 1/5), ×2, 20 cm⁻¹, 3.2 km/s, 6.5 ps, 3.5%; branch 1 at q = (1/11, 0, 1/5), ×8, 11 cm⁻¹, 1.2 km/s, 14 ps, 3.2%; branch 1 at q = (1/11, 1/11, 0), ×4, 10 cm⁻¹, 1.2 km/s, 20 ps, 2.4%; branch 2 at q = (1/11, 0, 1/5), ×8, 17 cm⁻¹, 1.6 km/s, 4.8 ps, 2.2%; branch 2 at q = (1/11, 1/11, 1/5), ×8, 14 cm⁻¹, 1.1 km/s, 11 ps, 2.1%. The modes nearest Γ also stand for the longer waves that the mesh misses, so their shares, and those of the lowest frequencies, depend on the mesh. The four-phonon rates are sampled at random, so the lifetime and share of a mode that is scattered mostly that way can be far off.", "It would be 72% higher without four-phonon scattering, the same with one isotope of each element, and the same by relaxation times, which treat every collision as resisting the flow. Tunnelling between modes gives 62% of it, or 0.24 W/(m K), which is left out of the shares of the heat above. Our own correction for the longest sound waves, which phono3py's mesh samples poorly, gives 5% of the conductivity. In grains of 100 nm, whose walls scatter every phonon, it is 0.38 W/(m K), or 97% as much. Of the heat in those grains, tunnelling aside, half is carried below 38 cm⁻¹ and nine tenths below 235, and the lowest three branches carry 44%. With the bulk crystal's tunnelling, the conductivity within such a grain is 0.40 W/(m K) along a, 0.40 along b and 0.34 along c. Tunnelling isn't calculated again for the mean values without four-phonon scattering, with one isotope of each element and in grains, but is held at 0.24 W/(m K).", "By the fitted force constants, the lowest optical mode at Γ is 28 cm⁻¹, moving the atoms mostly perpendicular to c, with 93% of its kinetic energy on Hg (53% on Hg1 and 40% on Hg2); and the lowest mode of the waves that double the cell, at q = (1/2, 1/2, 0), is 21 cm⁻¹, moving the atoms mostly perpendicular to c, with 94% of its kinetic energy on Hg (94% on Hg2). Under 40 cm⁻¹ the fit can be off by tens of cm⁻¹, and can hide a weak instability.", "At 600 K its phonons are strongly damped. Heat then also shifts their frequencies, which is left out, and can change the value by a third or more.", "A separate calculation of its harmonic spectrum, by frozen waves, found no imaginary mode at its own wavevectors.", "The remaining notes are on the crystal's structure and ground state.", "Without spin–orbit coupling, a narrow gap in r²SCAN of a compound of Sb, Te, Hg or Tl can be too wide as well as too narrow."]}, "run_times": {"this_property": ["Drawing of randomly displaced supercells: 1 s on 4 vCPUs (Intel Xeon).", "r²SCAN single point, 54 runs: from 6 s (40 atoms, 9 k-points) to 15 s (40 atoms, 12 k-points) on 16 vCPUs (AMD EPYC), summing to 9.3 min.", "r²SCAN single point, 90 runs: from 13 s (24 atoms, 9 k-points) to 30 s (32 atoms, 12 k-points) on 4 vCPUs (AMD EPYC), summing to 31 min.", "r²SCAN DFPT permittivity and Born charges with their ground state (8 atoms, 200 k-points, 600-point k-mesh for the density and further k-points of its own for the field's response): 64 s on 16 vCPUs (AMD EPYC).", "phono3py and FourPhonon, phonon Boltzmann transport with three-phonon scattering and randomly sampled four-phonon processes, after a fit of force constants to given forces (8 atoms, 1,210 three-phonon q-points): 2.1 min on 16 vCPUs (AMD EPYC).", "Together these used 5.4 vCPU-hours."]}}